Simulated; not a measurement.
{"formula": "TiFe3Rh4", "space_group": "P4/mmm", "property": "Bader charges", "method": {"name": "r²SCAN, with Bader's analysis of the density", "program": "our DFT code", "known_error": "In our tests on over 100 crystals, our DFT code's and VASP's mean charges of an element differed by 0.01 e in the median, and by about 0.3 e at most, in perchlorates, where our DFT code's match a calculation with all the electrons."}, "notes": ["Sites are numbered by element in the order of the structure's list, and are given only where an element's atoms differ by 0.05 e or more.", "A Bader charge is not an oxidation state: in a salt it's usually smaller, and in an alloy it also counts how the atoms share the space.", "Our own script averages the atoms' charges, and gives any maximum of the density on a bond between two like atoms of a non-metal or metalloid to those atoms.", "Electrons between the atoms, as in an electride, count as an atom's unless the density has a maximum there.", "The remaining notes are on the crystal's structure and ground state.", "r²SCAN puts the magnetic metals Cr, Fe and Co too low in energy beside many of their compounds, so one that has been made can seem unstable, most of all where that element is among its competing phases.", "r²SCAN can give a metal moments that are too large, or that the real one lacks, and can choose the wrong order."], "caution": "The crystal's structure or ground state is in some doubt; see the notes after the results.", "values": {"mean_charges_e": {"Ti": 1.53, "Fe": 0.62, "Rh": -0.85}, "charges_of_unlike_sites_e": {"Fe1": 0.63, "Fe2": 0.56, "Fe3": 0.66}, "mean_basin_volumes_Å3": {"Ti": 8.9, "Fe": 10.6, "Rh": 17.2}}, "structure": {"cell": {"a": 4.203, "c": 6.19}, "sites": [["Ti", "1a", 0, 0, 0], ["Fe", "1b", 0, 0, 0.5], ["Fe", "1c", 0.5, 0.5, 0], ["Fe", "1d", 0.5, 0.5, 0.5], ["Rh", "4i", 0, 0.5, 0.252]], "relaxed_in": "r²SCAN", "starting_structure": "a calculated one from the Alexandria database"}, "ground_state": {"method": "r²SCAN", "program": "our DFT code", "energy_above_hull_meV_per_atom": 48, "magnetic_order": "ferromagnetic"}, "notes_on_the_results": {"notes": ["The remaining notes are on the crystal's structure and ground state.", "The ground state leaves out spin–orbit coupling, which is strong on Rh, and can change or remove the moments, and with them the order and any gap."]}, "run_times": {"this_property": ["Our DFT code, r²SCAN single point with Bader charges (8 atoms, 810 k-points, spin-polarised): 69 s on 4 vCPUs (AMD EPYC)."]}}